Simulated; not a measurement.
{"formula": "ZnSnO3", "space_group": "R-3", "property": "point defect", "of": {"defect": "Cl on O's site"}, "method": {"name": "HSE06 supercell at one k-point, with the atoms held where r²SCAN left them after a search in PBEsol, and corrected for its size", "program": "VASP 6.6.1, with our DFT code for the band gap and the permittivities, and pydefect 0.10.1 for the correction", "known_error": "Twenty donors' levels were 0.13 eV from measured ones on average, but the eight deeper than 0.1 eV were 0.3 off and the worst 1.2."}, "notes": ["Charges from +1 to −1 were calculated, in a supercell of 80 atoms whose images lie 10.6 Å apart. There, at one mean-value k-point, away from Γ, VASP relaxed ten defect structures with PBEsol, and then, with r²SCAN, the best at each charge that the defect held. A relaxation stops, often at its first step in the second functional, once it is predicted to gain under 4 meV more in the first or 8 meV in the second, and that gain is counted. One that runs out of steps may have up to 50 meV left. The size correction (after Kumagai and Oba) uses a static permittivity of 11.8 to 17.7 by axis.", "Only the nearest neighbours are listed, so longer bonds may be left out.", "The remaining notes are on the crystal's structure and ground state.", "A real form can lie above another if it is made at high pressure or temperature. DFT can also misrank two forms, as r²SCAN puts rutile above anatase, and hcp Co above bcc.", "The gap of an oxide of Zn, Cd, In or tetravalent Sn in r²SCAN is often half the real one."], "caution": "Some of these results are doubtful; see the notes after them.", "values": {"host_band_gap_eV": 3.35, "stable_charges": [1, 0], "transition_levels": [{"charges": "+1/0", "above_valence_band_eV": 3.34, "below_conduction_band_eV": 0.02, "kind": "shallow donor"}]}, "structure": {"cell": {"a": 5.3, "c": 14.058}, "sites": [["Zn", "6c", 0, 0, 0.1351], ["Sn", "6c", 0, 0, 0.3503], ["O", "18f", 0.0074, 0.3061, 0.2519]], "relaxed_in": "r²SCAN", "starting_structure": "a calculated one from the Materials Project"}, "ground_state": {"method": "r²SCAN", "program": "our DFT code", "energy_above_hull_meV_per_atom": 55, "magnetic_order": "none"}, "notes_on_the_results": {"notes": ["VASP then ran HSE06 on two of the defect's structures and on the perfect cell, with the atoms held. Those are the states that were stable in r²SCAN or might become so, and the hybrid hasn't tested any other charge. The valence-band top is the perfect cell's highest level, moved by r²SCAN's step from its k-point to the true top, and the gap of 3.4 eV is HSE06's by our DFT code. These values leave out spin–orbit coupling, which hardly changes the ground state's gap.", "As the Fermi level rises through the gap, the defect's charge goes from +1 to 0. (+1/0) is shallow: no deeper state of its electron was found, and a hydrogen-like model with a calculated band mass of 0.23 free-electron masses binds it by roughly 0.017 eV. No negative state was found to be stable in the gap.", "Counting from the valence-band top, the study from r²SCAN's energies, in the same gap, has (+1/0) shallow, about 0.017 eV from the conduction-band bottom by a hydrogen-like model.", "At a charge of +1, it has 2 Zn at 2.30 to 2.47 Å and 2 Sn at 2.42 to 2.57 Å, where O had 2 Zn at 2.03 to 2.29 Å and 2 Sn at 2.04 to 2.12 Å, and lies 0.3 Å off the site.", "In HSE06 some of the charge is in a band at a charge of 0, so that state is left out.", "At a charge of −1 the extra electrons spread widely from each of the search's usual starting structures that settled in PBEsol, whose conduction band lies too low. So four distorted starting structures were relaxed again at a k-point where that band lies 0.84 eV higher. The lowest structure that kept those electrons localised gave no such state back at the usual k-point, with its atoms held. A DX centre isn't ruled out.", "These further numbers aren't settled. A state at a charge of 0 isn't counted, since some of the charge is in a band. If it is counted, then by HSE06's own states, at +1 and 0, (+1/0) lies 0.87 eV inside the conduction band. The energy of so spread an electron depends on the cell. At its one k-point, the perfect crystal's lowest empty level lies 1.10 eV above the conduction-band bottom, and the electron gains up to 0.14 eV by exchange with itself.", "A shallow level's depth isn't the hybrid's own, since the model takes its mass and permittivity from the study in r²SCAN. HSE06 often makes so wide a gap too narrow, by a few tenths of an eV or, in the widest, by over 2 eV, so levels may lie further from one edge or both than is given, and one just inside the true gap may be missed.", "The remaining notes are on the crystal's structure and ground state.", "Another structure of this formula, one from the Materials Project in space group R3c, lies 23 meV per atom below the crystal."]}, "run_times": {"this_property": ["Our DFT code, r²SCAN single point (10 atoms, 98 k-points): 5 s on 4 vCPUs (AMD EPYC).", "Our DFT code, HSE06 single point with band energies (10 atoms, 98 k-points, bands at 1 k-point): 27 s on 16 vCPUs (AMD EPYC).", "Our DFT code, r²SCAN single point with band energies (10 atoms, 196 k-points, bands at 4 k-points): 8 s on 4 vCPUs (AMD EPYC).", "Our DFT code, r²SCAN DFPT Γ-point phonons, permittivity and Born charges with their ground state (10 atoms, 5×5×5 k-mesh, further k-points of its own for the field's response): 19 s on 16 vCPUs (AMD EPYC).", "pydefect, finite-size charge corrections, 12 runs: 2 to 3 s each on 4 vCPUs, summing to 26 s.", "Its runs, timed or not, include those on the perfect crystal, and the semilocal search for the defect's structures."]}}